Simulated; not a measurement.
{"formula": "Pd5Al", "space_group": "Pnma", "property": "electric field gradients and quadrupole couplings", "method": {"name": "r²SCAN", "program": "dft", "known_error": "In our tests on 74 crystals, 83 quadrupole couplings of various elements lay typically 10% from the measured ones, and within 25% four times in five, though small ones can be far off."}, "notes": ["The gradients are for atoms at rest. Vzz is the tensor's principal value of largest size. A coupling is the size of eQVzz/h, for the isotope's tabulated quadrupole moment Q (Stone, IAEA, INDC(NDS)-0833, 2021). A site's number counts its element's sites in the structure's order."], "caution": "Some of these results are doubtful; see the notes after them.", "structure": {"cell": {"a": 10.795, "b": 3.995, "c": 8.137}, "sites": [["Pd", "4c", 0.0431, 0.25, 0.2181], ["Pd", "4c", 0.0696, 0.25, 0.5719], ["Pd", "4c", 0.297, 0.25, 0.2152], ["Pd", "4c", 0.3157, 0.25, 0.8853], ["Pd", "4c", 0.3361, 0.25, 0.5444], ["Al", "4c", 0.0794, 0.25, 0.8863]], "relaxed_in": "r²SCAN", "starting_structure": "a calculated one from the Materials Project"}, "values": {"sites": {"Pd1": {"Vzz_1e21_V_per_m2": null}, "Pd2": {"Vzz_1e21_V_per_m2": null}, "Pd3": {"Vzz_1e21_V_per_m2": null}, "Pd4": {"Vzz_1e21_V_per_m2": null}, "Pd5": {"Vzz_1e21_V_per_m2": null}, "Al": {"Vzz_1e21_V_per_m2": 1.06, "asymmetry": 0.08, "Vzz_axis": "at 80° to its shortest bond (to Pd)", "isotope": "27Al", "quadrupole_coupling_size_MHz": 3.76, "highest_NQR_line_MHz": 1.13}}}, "ground_state": {"method": "r²SCAN", "program": "dft", "energy_above_hull_meV_per_atom": 0, "magnetic_order": "none"}, "notes_on_the_results": {"notes": ["In 10²¹ V/m², Vzz comes out as −3.7 (asymmetry 0.56) at Pd1, +2.25 (asymmetry 0.09) at Pd2, +1.91 (asymmetry 0.62) at Pd3, +1.82 (asymmetry 0.33) at Pd4 and −3.47 (asymmetry 0.62) at Pd5. That isn't given as a value, since it's what is left of large parts that cancel, on which our codes have disagreed.", "By Löwdin's projections, Al's p orbital along the axis of Vzz holds 0.67 electrons, and the two across it 0.72 each on average. These counts move charge from anions to cations, so they compare only between sites with like neighbours, and to about 0.03 electron. So small an imbalance says little about the gradient."]}, "run_times": {"this_property": ["r²SCAN single point with electric field gradients, 2 runs (24 atoms): 28 s (264 k-points) and 49 s (560 k-points) on 16 vCPUs (Intel Xeon).", "r²SCAN single point (24 atoms, 264 k-points): 47 s on 16 vCPUs (Intel Xeon).", "Together these used 33 vCPU-minutes."]}}